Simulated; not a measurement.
{"formula": "NiCu5Zn2", "space_group": "Pbam", "property": "plasma frequency and Fermi velocity", "method": {"name": "r²SCAN", "program": "The DFT code and BoltzTraP2 26.3.1", "known_error": "In our tests on 28 metals, its plasma frequencies missed the measured ones by 13% in the median and were mostly too high, most of all in the magnets Fe and FeSn, at 1.7 and 2.6 times the measured."}, "notes": ["BoltzTraP2 interpolated the bands from 9152 irreducible k-points. The sums over the Fermi surface are at 300 K, without spin–orbit coupling. The plasma frequency is Drude's, unscreened. All electrons are taken to have one mean free path λ, which isn't calculated. Correlations that make electrons heavier are left out."], "values": {"plasma_frequency_eV": 5.88, "rms_fermi_velocity_1e5_m_per_s": 6.47, "resistivity_times_mean_free_path_1e-16_ohm_m2": 9.81, "lowest_plasma_frequency_eV": 5.33, "highest_plasma_frequency_eV": 6.46, "resistivity_times_mean_free_path_along_best_axis_1e-16_ohm_m2": 8.65, "resistivity_times_mean_free_path_along_worst_axis_1e-16_ohm_m2": 11.3}, "structure": {"cell": {"a": 5.104, "b": 10.192, "c": 3.601}, "sites": [["Ni", "2a", 0, 0, 0], ["Cu", "2c", 0, 0.5, 0], ["Cu", "4g", 0.0102, 0.2504, 0], ["Cu", "4h", 0.2444, 0.626, 0.5], ["Zn", "4h", 0.2379, 0.8783, 0.5]], "relaxed_in": "r²SCAN", "starting_structure": "a calculated one from the Alexandria database"}, "ground_state": {"method": "r²SCAN", "program": "dft", "energy_above_hull_meV_per_atom": 9, "magnetic_order": "none"}, "notes_on_the_results": {"notes": ["The plasma frequency is 6.46 eV along c, 5.81 along b and 5.33 along a, with a root mean square of 5.88. On their own k-mesh, these sums have 0.37 states per eV and atom at the Fermi level.", "The resistivity times λ is 8.65 × 10⁻¹⁶ Ω m² along c, 9.87 along b and 11.3 along a, with a harmonic mean of 9.81."]}, "run_times": {"this_property": ["r²SCAN single point with band energies, 31 runs (16 atoms, 240 k-points): from 19 s to 87 s (both of those: bands at 610 k-points) on 16 vCPUs, summing to 23 min.", "BoltzTraP2, band interpolation and Boltzmann transport, 4 runs (16 atoms, 8 bands): from 8 s (88 irreducible k-points) to 21 s (1,235 irreducible k-points) on 4 vCPUs (AMD EPYC), summing to 49 s.", "BoltzTraP2, band interpolation and Boltzmann transport, 2 runs (16 atoms, 8 bands): 50 s (3,402 irreducible k-points) and 5.0 min (9,152 irreducible k-points) on 32 vCPUs.", "Together these used 9.3 vCPU-hours."]}}